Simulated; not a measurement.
{"formula": "La2Ga3", "space_group": "Cmcm", "property": "electric field gradients and quadrupole couplings", "method": {"name": "r²SCAN", "program": "dft", "known_error": "In our tests on 74 crystals, 83 quadrupole couplings of various elements lay typically 10% from the measured ones, and within 25% four times in five, though small ones can be far off."}, "notes": ["The gradients are for atoms at rest. Vzz is the tensor's principal value of largest size. A coupling is the size of eQVzz/h, for the isotope's tabulated quadrupole moment Q (Stone, IAEA, INDC(NDS)-0833, 2021). A site's number counts its element's sites in the structure's order."], "caution": "Some of these results are doubtful; see the notes after them.", "structure": {"cell": {"a": 4.522, "b": 26.592, "c": 4.265}, "sites": [["La", "4c", 0, 0.0718, 0.25], ["La", "4c", 0, 0.7983, 0.25], ["Ga", "4c", 0, 0.3833, 0.25], ["Ga", "4c", 0, 0.4767, 0.25], ["Ga", "4c", 0, 0.6699, 0.25]], "relaxed_in": "r²SCAN", "starting_structure": "a calculated one from the Alexandria database"}, "values": {"sites": {"La1": {"Vzz_1e21_V_per_m2": 2.85, "asymmetry": 0.6, "isotope": "139La", "quadrupole_coupling_size_MHz": 14.2, "highest_NQR_line_MHz": 2.92}, "La2": {"Vzz_1e21_V_per_m2": -2.1, "asymmetry": 0.68, "isotope": "139La", "quadrupole_coupling_size_MHz": 10.5, "highest_NQR_line_MHz": 2.13}, "Ga1": {"Vzz_1e21_V_per_m2": -2.12, "asymmetry": 0.44, "Vzz_axis": "along a", "isotope": "69Ga", "quadrupole_coupling_size_MHz": 8.78, "highest_NQR_line_MHz": 4.53}, "Ga2": {"Vzz_1e21_V_per_m2": 1.6, "asymmetry": 0.68, "Vzz_axis": "along a", "isotope": "69Ga", "quadrupole_coupling_size_MHz": 6.63, "highest_NQR_line_MHz": 3.56}, "Ga3": {"Vzz_1e21_V_per_m2": 1.54, "asymmetry": 0.84, "Vzz_axis": "along c", "isotope": "69Ga", "quadrupole_coupling_size_MHz": 6.36, "highest_NQR_line_MHz": 3.54}}}, "ground_state": {"method": "r²SCAN", "program": "dft", "energy_above_hull_meV_per_atom": 0, "magnetic_order": "none"}, "notes_on_the_results": {"notes": ["By Löwdin's projections, Ga1's p orbital along the axis of Vzz holds 0.86 electrons, and the two across it 0.74 each on average; Ga2's p orbital along the axis of Vzz holds 0.83 electrons, and the two across it 0.76 each on average; Ga3's p orbital along the axis of Vzz holds 0.72 electrons, and the two across it 0.85 each on average. These counts move charge from anions to cations, so they compare only between sites with like neighbours, and to about 0.03 electron. In our tests an imbalance of under 0.2 electron followed the gradient poorly.", "At La1 and La2, a coarser mesh of k-points may change the gradient by up to a quarter, or by 0.04 × 10²¹ V/m² where it is small.", "Where the asymmetry is near 1, Vzz's sign and axis say little."]}, "run_times": {"this_property": ["r²SCAN single point with electric field gradients, 2 runs (10 atoms): 17 s (720 k-points) and 32 s (1,600 k-points) on 16 vCPUs (AMD EPYC).", "r²SCAN single point (10 atoms, 336 k-points): 60 s on 4 vCPUs (AMD EPYC).", "Together these used 17 vCPU-minutes."]}}